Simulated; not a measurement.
{"formula": "LaInF6", "space_group": "Fm-3m", "property": "band gap", "method": {"name": "HSE06, without phonons or spin–orbit coupling, but for the values that name the coupling", "program": "dft"}, "structure": {"cell": {"a": 8.814}, "sites": [["La", "4a", 0, 0, 0], ["In", "4b", 0.5, 0.5, 0.5], ["F", "24e", 0.2644, 0, 0]], "relaxed_in": "r²SCAN", "starting_structure": "a calculated one from the Alexandria database"}, "values": {"band_gap_eV": 8.15, "gap_type": "indirect", "valence_top_at": "L", "conduction_bottom_at": "Γ", "least_direct_gap_eV": 8.37, "least_direct_gap_at": "Γ", "band_gap_with_spin_orbit_eV": 8.08}, "ground_state": {"method": "r²SCAN", "program": "dft", "energy_above_hull_meV_per_atom": 93, "band_gap_eV": 6.92, "magnetic_order": "none"}, "notes_on_the_results": {"notes": ["The gap with spin–orbit coupling is HSE06's, less the 0.07 eV that the coupling takes from the gap in r²SCAN on this structure."], "on_the_method": {"known_error": "In our tests on 19 halides to which it gave over 6 eV, HSE06 was 2 eV narrower than the measured gap on average."}}, "run_times": {"this_property": ["HSE06 single point with band energies (8 atoms, 3×3×3 k-mesh, bands at 3 k-points): 8 s on 16 vCPUs (AMD EPYC).", "r²SCAN+SOC single point with band energies (8 atoms, 4×4×4 k-mesh, with a search for the band edges over many further k-points): 5 s on 16 vCPUs (AMD EPYC).", "Together these used 3.5 vCPU-minutes.", "Of these, the runs added for a study of the band edges with spin–orbit coupling (methods run: r²SCAN+SOC) used 80 vCPU-seconds.", "A calculation may also rest on runs that weren't added for it."]}}